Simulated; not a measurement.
{"material": "ZnSe₀.₅₆₂₅Te₀.₄₃₇₅/In₀.₅₆₂₅Al₀.₄₃₇₅As₀.₅₆₂₅P₀.₄₃₇₅ on In₀.₃₇₅Ga₀.₆₂₅As(110)", "family": "junctions between semiconductors of different families", "design": {"substrate": "In0.375Ga0.625As", "face": "110", "first": "ZnSe0.5625Te0.4375", "second": "In0.5625Al0.4375As0.5625P0.4375"}, "junction": "ZnSe₀.₅₆₂₅Te₀.₄₃₇₅/In₀.₅₆₂₅Al₀.₄₃₇₅As₀.₅₆₂₅P₀.₄₃₇₅ on In₀.₃₇₅Ga₀.₆₂₅As(110)", "substrate": "In0.375Ga0.625As", "face": "110", "method": "VASP. Each layer is strained to the substrate's lattice and relaxed in r²SCAN+rVV10. Its band edges are HSE06's, plus the shift that spin–orbit coupling gives the valence edge in r²SCAN. A superlattice of the two, relaxed in r²SCAN, lines them up. An alloy's conduction edge is the centre of its lowest unfolded valley. Its valence edge comes from the centre of its cell's three top levels, split again by the standard three-band formula, with its parents' calculated splitting under this strain and the cell's own strength of spin–orbit coupling.", "check_against_measurements": {"summary": "Against 14 measured junctions between families, the barrier for holes missed by 0.38 eV on average and by up to 0.75. Ten have germanium or its tin alloy as one side, six of them from one laboratory, and all ten steps came out too large in size. Only two join a III–V to a II–VI, and both came out about 0.2 eV too small. The other two, with silicon and copper chloride, came out 0.6 eV too small, and silicon-rich layers were left out of these rules after that was seen. Ten were measured on (001), where the offset depends on the interface's make-up, and all were calculated on (110). Barriers for electrons missed by 0.34 on average, their changes were no better than predicting none, and the gaps weren't scored.", "properties": {"barrier for holes": {"bar": "missed, with values 0.38 eV off on average against a bar of 0.34, though its error in a change is 0.17 where predicting no change has 0.49", "least_change_taken_as_resolved": "0.65 eV"}}, "failed": {"barrier for electrons": "an error in a change of 0.34 eV, against a bar of 0.17 and 0.33 for predicting no change"}}, "limits": "The atoms are at rest and the interfaces abrupt. Each layer is taken as coherent and uniform, whether or not it could be grown so. This method's gaps are mostly too small, by up to about 0.3 eV in cubic III–V compounds, 0.5 in cubic II–VI ones and 0.9 in ZnO, so it can close a narrow gap that is really open. Real interfaces between families mix and dope each other, which is left out. Against the centre of the top levels in cells of 256 atoms, in r²SCAN without spin–orbit coupling, an alloy's valence edge was mostly within 0.04 eV, but up to 0.12 too low in alloys of very unlike anions, whose highest, partly localised level lay up to 0.18 above it. The small cell also mixes the valleys, so the conduction edge can lie 0.3 eV above the cell's lowest level, and is then uncertain by about 0.1.", "definition": "A barrier is the step in energy that a carrier meets in passing from the first layer into the second, as the mean of the superlattice's two interfaces. For electrons it is the second layer's conduction edge less the first's, and for holes the first layer's valence edge less the second's.", "barriers_eV": {"HSE06": {"electrons": -0.164, "holes": -0.152}, "HSE06 with spin–orbit coupling": {"electrons": -0.164, "holes": -0.029}}, "alignment_as_calculated": "of type I, with both carriers in the second layer, though its smaller barrier is near enough to zero for the method's error to change the type", "first_layer": {"material": "ZnSe0.5625Te0.4375", "cell": "one special quasirandom structure of 32 atoms", "unstrained_a_by_Vegards_law_A": 5.839, "mean_strain_in_plane_percent": -0.43, "strain_along_growth_axis_percent": 0.41, "mean_tensile_stress_in_plane_GPa": -0.5, "mean_bond_lengths_A": {"Zn–Se": 2.465, "Zn–Te": 2.607}, "band_gap_eV": {"HSE06": 2.126, "HSE06 with spin–orbit coupling": 1.928}, "HSE06_valleys_above_conduction_edge_eV": {"Γ": [0.0], "L": [0.93, 0.93, 0.86, 0.86], "X": [1.17, 1.17, 1.09], "Δ": [1.24, 1.24, 1.17]}, "splitting_of_top_two_valence_bands_from_its_parents_under_this_strain_eV": 0.031, "small_cells_own_highest_level_above_the_valence_edge_eV": 0.067, "structure_before_relaxing": {"cell_A": [[8.222, 0.0, 0.0], [0.0, 11.628, 0.0], [0.0, 0.0, 8.279]], "symbols": ["Zn", "Se", "Zn", "Se", "Zn", "Te", "Zn", "Se", "Zn", "Se", "Zn", "Se", "Zn", "Te", "Zn", "Te", "Zn", "Se", "Zn", "Se", "Zn", "Se", "Zn", "Te", "Zn", "Se", "Zn", "Te", "Zn", "Te", "Zn", "Te"], "positions_A": [[0.0, 0.0, 1.035], [0.0, 1.454, 3.105], [2.056, 2.907, 3.105], [2.056, 4.36, 1.035], [0.0, 0.0, 5.174], [0.0, 1.454, 7.244], [2.056, 2.907, 7.244], [2.056, 4.36, 5.174], [0.0, 5.814, 1.035], [0.0, 7.268, 3.105], [2.056, 8.721, 3.105], [2.056, 10.174, 1.035], [0.0, 5.814, 5.174], [0.0, 7.268, 7.244], [2.056, 8.721, 7.244], [2.056, 10.174, 5.174], [4.111, 0.0, 1.035], [4.111, 1.454, 3.105], [6.167, 2.907, 3.105], [6.167, 4.36, 1.035], [4.111, 0.0, 5.174], [4.111, 1.454, 7.244], [6.167, 2.907, 7.244], [6.167, 4.36, 5.174], [4.111, 5.814, 1.035], [4.111, 7.268, 3.105], [6.167, 8.721, 3.105], [6.167, 10.174, 1.035], [4.111, 5.814, 5.174], [4.111, 7.268, 7.244], [6.167, 8.721, 7.244], [6.167, 10.174, 5.174]]}, "structure_after_relaxing": {"cell_A": [[8.222, 0.0, 0.0], [0.0, 11.628, 0.0], [0.0, 0.0, 8.292]], "symbols": ["Zn", "Se", "Zn", "Se", "Zn", "Te", "Zn", "Se", "Zn", "Se", "Zn", "Se", "Zn", "Te", "Zn", "Te", "Zn", "Se", "Zn", "Se", "Zn", "Se", "Zn", "Te", "Zn", "Se", "Zn", "Te", "Zn", "Te", "Zn", "Te"], "positions_A": [[0.1, 0.002, 1.135], [0.03, 1.513, 3.065], [2.061, 2.918, 3.102], [2.069, 4.329, 1.084], [0.003, 0.117, 5.067], [0.028, 1.499, 7.283], [2.138, 3.032, 7.267], [2.07, 4.32, 5.139], [0.007, 5.693, 1.125], [0.035, 7.205, 3.075], [2.072, 8.637, 3.021], [2.08, 10.2, 1.105], [0.104, 5.788, 5.088], [0.038, 7.208, 7.283], [2.056, 8.842, 7.371], [2.073, 10.195, 5.14], [4.018, 0.092, 1.058], [4.077, 1.508, 3.078], [6.158, 2.819, 3.017], [6.155, 4.33, 1.088], [4.102, 0.198, 5.17], [4.076, 1.508, 7.292], [6.076, 2.935, 7.361], [6.154, 4.33, 5.145], [4.107, 5.703, 1.132], [4.078, 7.201, 3.071], [6.153, 8.531, 3.097], [6.149, 10.194, 1.083], [4.007, 5.809, 5.077], [4.077, 7.209, 7.283], [6.17, 8.729, 7.246], [6.145, 10.199, 5.119]]}}, "second_layer": {"material": "In0.5625Al0.4375As0.5625P0.4375", "cell": "one special quasirandom structure of 32 atoms", "unstrained_a_by_Vegards_law_A": 5.814, "mean_strain_in_plane_percent": 0.0, "strain_along_growth_axis_percent": -0.25, "mean_tensile_stress_in_plane_GPa": 0.2, "mean_bond_lengths_A": {"Al–As": 2.462, "Al–P": 2.395, "In–As": 2.614, "In–P": 2.549}, "band_gap_eV": {"HSE06": 1.81, "HSE06 with spin–orbit coupling": 1.734}, "HSE06_valleys_above_conduction_edge_eV": {"Γ": [0.0], "X": [0.37, 0.37, 0.26], "Δ": [0.45, 0.45, 0.36], "L": [0.49, 0.47, 0.51, 0.52]}, "splitting_of_top_two_valence_bands_from_its_parents_under_this_strain_eV": 0.0, "small_cells_own_highest_level_above_the_valence_edge_eV": 0.045, "structure_before_relaxing": {"cell_A": [[8.222, 0.0, 0.0], [0.0, 11.628, 0.0], [0.0, 0.0, 8.222]], "symbols": ["Al", "As", "Al", "As", "Al", "P", "Al", "P", "In", "As", "Al", "As", "Al", "P", "In", "As", "In", "As", "In", "P", "Al", "P", "In", "P", "In", "As", "In", "As", "In", "As", "In", "P"], "positions_A": [[0.0, 0.0, 1.028], [0.0, 1.454, 3.083], [2.056, 2.907, 3.083], [2.056, 4.36, 1.028], [0.0, 0.0, 5.139], [0.0, 1.454, 7.194], [2.056, 2.907, 7.194], [2.056, 4.36, 5.139], [0.0, 5.814, 1.028], [0.0, 7.268, 3.083], [2.056, 8.721, 3.083], [2.056, 10.174, 1.028], [0.0, 5.814, 5.139], [0.0, 7.268, 7.194], [2.056, 8.721, 7.194], [2.056, 10.174, 5.139], [4.111, 0.0, 1.028], [4.111, 1.454, 3.083], [6.167, 2.907, 3.083], [6.167, 4.36, 1.028], [4.111, 0.0, 5.139], [4.111, 1.454, 7.194], [6.167, 2.907, 7.194], [6.167, 4.36, 5.139], [4.111, 5.814, 1.028], [4.111, 7.268, 3.083], [6.167, 8.721, 3.083], [6.167, 10.174, 1.028], [4.111, 5.814, 5.139], [4.111, 7.268, 7.194], [6.167, 8.721, 7.194], [6.167, 10.174, 5.139]]}, "structure_after_relaxing": {"cell_A": [[8.222, 0.0, 0.0], [0.0, 11.628, 0.0], [0.0, 0.0, 8.202]], "symbols": ["Al", "As", "Al", "As", "Al", "P", "Al", "P", "In", "As", "Al", "As", "Al", "P", "In", "As", "In", "As", "In", "P", "Al", "P", "In", "P", "In", "As", "In", "As", "In", "As", "In", "P"], "positions_A": [[0.047, 0.078, 0.985], [0.09, 1.379, 3.088], [2.012, 2.889, 3.16], [2.042, 4.118, 1.007], [-0.004, 0.037, 5.16], [0.102, 1.372, 7.157], [2.025, 2.806, 7.09], [1.927, 4.239, 5.147], [0.012, 5.788, 0.998], [0.096, 7.241, 3.203], [2.018, 8.766, 3.119], [1.932, 10.161, 1.103], [0.035, 5.735, 5.161], [0.001, 7.155, 7.051], [1.987, 8.717, 7.134], [2.053, 10.287, 5.05], [4.053, 0.074, 0.993], [4.03, 1.502, 3.201], [6.216, 2.927, 3.105], [6.177, 4.32, 1.01], [4.12, 0.041, 5.166], [4.016, 1.481, 7.052], [6.2, 2.853, 7.138], [6.277, 4.431, 5.136], [4.097, 5.744, 1.045], [4.021, 7.364, 3.093], [6.207, 8.822, 3.153], [6.274, 10.308, 1.0], [4.058, 5.702, 5.113], [4.124, 7.271, 7.165], [6.249, 8.765, 7.094], [6.174, 10.419, 5.151]]}}, "superlattice_before_relaxing": {"cell_A": [[8.222, 0.0, 0.0], [0.0, 11.628, 0.0], [0.0, 0.0, 32.987]], "symbols": ["Zn", "Se", "Zn", "Se", "Zn", "Te", "Zn", "Se", "Zn", "Se", "Zn", "Se", "Zn", "Te", "Zn", "Te", "Zn", "Se", "Zn", "Se", "Zn", "Se", "Zn", "Te", "Zn", "Se", "Zn", "Te", "Zn", "Te", "Zn", "Te", "Zn", "Se", "Zn", "Se", "Zn", "Te", "Zn", "Se", "Zn", "Se", "Zn", "Se", "Zn", "Te", "Zn", "Te", "Zn", "Se", "Zn", "Se", "Zn", "Se", "Zn", "Te", "Zn", "Se", "Zn", "Te", "Zn", "Te", "Zn", "Te", "Al", "As", "Al", "As", "Al", "P", "Al", "P", "In", "As", "Al", "As", "Al", "P", "In", "As", "In", "As", "In", "P", "Al", "P", "In", "P", "In", "As", "In", "As", "In", "As", "In", "P", "Al", "As", "Al", "As", "Al", "P", "Al", "P", "In", "As", "Al", "As", "Al", "P", "In", "As", "In", "As", "In", "P", "Al", "P", "In", "P", "In", "As", "In", "As", "In", "As", "In", "P"], "positions_A": [[0.1, 0.002, 1.135], [0.03, 1.513, 3.065], [2.061, 2.918, 3.102], [2.069, 4.329, 1.084], [0.003, 0.117, 5.067], [0.028, 1.499, 7.283], [2.138, 3.032, 7.267], [2.07, 4.32, 5.139], [0.007, 5.693, 1.125], [0.035, 7.205, 3.075], [2.072, 8.637, 3.021], [2.08, 10.2, 1.105], [0.104, 5.788, 5.088], [0.038, 7.208, 7.283], [2.056, 8.842, 7.371], [2.073, 10.195, 5.14], [4.018, 0.092, 1.058], [4.077, 1.508, 3.078], [6.158, 2.819, 3.017], [6.155, 4.33, 1.088], [4.102, 0.198, 5.17], [4.076, 1.508, 7.292], [6.076, 2.935, 7.361], [6.154, 4.33, 5.145], [4.107, 5.703, 1.132], [4.078, 7.201, 3.071], [6.153, 8.531, 3.097], [6.149, 10.194, 1.083], [4.007, 5.809, 5.077], [4.077, 7.209, 7.283], [6.17, 8.729, 7.246], [6.145, 10.199, 5.119], [0.1, 0.002, 9.427], [0.03, 1.513, 11.357], [2.061, 2.918, 11.394], [2.069, 4.329, 9.375], [0.003, 0.117, 13.359], [0.028, 1.499, 15.575], [2.138, 3.032, 15.558], [2.07, 4.32, 13.431], [0.007, 5.693, 9.417], [0.035, 7.205, 11.367], [2.072, 8.637, 11.313], [2.08, 10.2, 9.397], [0.104, 5.788, 13.379], [0.038, 7.208, 15.575], [2.056, 8.842, 15.663], [2.073, 10.195, 13.432], [4.018, 0.092, 9.349], [4.077, 1.508, 11.37], [6.158, 2.819, 11.308], [6.155, 4.33, 9.379], [4.102, 0.198, 13.461], [4.076, 1.508, 15.583], [6.076, 2.935, 15.652], [6.154, 4.33, 13.436], [4.107, 5.703, 9.424], [4.078, 7.201, 11.362], [6.153, 8.531, 11.388], [6.149, 10.194, 9.375], [4.007, 5.809, 13.369], [4.077, 7.209, 15.574], [6.17, 8.729, 15.537], [6.145, 10.199, 13.41], [0.047, 0.078, 17.568], [0.09, 1.379, 19.671], [2.012, 2.889, 19.743], [2.042, 4.118, 17.59], [8.218, 0.037, 21.744], [0.102, 1.372, 23.74], [2.025, 2.806, 23.674], [1.927, 4.239, 21.73], [0.012, 5.788, 17.582], [0.096, 7.241, 19.786], [2.018, 8.766, 19.702], [1.932, 10.161, 17.686], [0.035, 5.735, 21.745], [0.001, 7.155, 23.634], [1.987, 8.717, 23.717], [2.053, 10.287, 21.633], [4.053, 0.074, 17.576], [4.03, 1.502, 19.785], [6.216, 2.927, 19.689], [6.177, 4.32, 17.593], [4.12, 0.041, 21.749], [4.016, 1.481, 23.635], [6.2, 2.853, 23.721], [6.277, 4.431, 21.719], [4.097, 5.744, 17.628], [4.021, 7.364, 19.677], [6.207, 8.822, 19.736], [6.274, 10.308, 17.583], [4.058, 5.702, 21.696], [4.124, 7.271, 23.748], [6.249, 8.765, 23.677], [6.174, 10.419, 21.734], [0.047, 0.078, 25.77], [0.09, 1.379, 27.873], [2.012, 2.889, 27.945], [2.042, 4.118, 25.792], [8.218, 0.037, 29.945], [0.102, 1.372, 31.942], [2.025, 2.806, 31.875], [1.927, 4.239, 29.932], [0.012, 5.788, 25.783], [0.096, 7.241, 27.988], [2.018, 8.766, 27.904], [1.932, 10.161, 25.888], [0.035, 5.735, 29.946], [0.001, 7.155, 31.836], [1.987, 8.717, 31.919], [2.053, 10.287, 29.835], [4.053, 0.074, 25.778], [4.03, 1.502, 27.986], [6.216, 2.927, 27.89], [6.177, 4.32, 25.795], [4.12, 0.041, 29.951], [4.016, 1.481, 31.836], [6.2, 2.853, 31.923], [6.277, 4.431, 29.921], [4.097, 5.744, 25.83], [4.021, 7.364, 27.878], [6.207, 8.822, 27.938], [6.274, 10.308, 25.785], [4.058, 5.702, 29.898], [4.124, 7.271, 31.95], [6.249, 8.765, 31.879], [6.174, 10.419, 29.936]]}, "superlattice_after_relaxing": {"cell_A": [[8.222, 0.0, 0.0], [0.0, 11.628, 0.0], [0.0, 0.0, 32.987]], "symbols": ["Zn", "Se", "Zn", "Se", "Zn", "Te", "Zn", "Se", "Zn", "Se", "Zn", "Se", "Zn", "Te", "Zn", "Te", "Zn", "Se", "Zn", "Se", "Zn", "Se", "Zn", "Te", "Zn", "Se", "Zn", "Te", "Zn", "Te", "Zn", "Te", "Zn", "Se", "Zn", "Se", "Zn", "Te", "Zn", "Se", "Zn", "Se", "Zn", "Se", "Zn", "Te", "Zn", "Te", "Zn", "Se", "Zn", "Se", "Zn", "Se", "Zn", "Te", "Zn", "Se", "Zn", "Te", "Zn", "Te", "Zn", "Te", "Al", "As", "Al", "As", "Al", "P", "Al", "P", "In", "As", "Al", "As", "Al", "P", "In", "As", "In", "As", "In", "P", "Al", "P", "In", "P", "In", "As", "In", "As", "In", "As", "In", "P", "Al", "As", "Al", "As", "Al", "P", "Al", "P", "In", "As", "Al", "As", "Al", "P", "In", "As", "In", "As", "In", "P", "Al", "P", "In", "P", "In", "As", "In", "As", "In", "As", "In", "P"], "positions_A": [[0.117, 0.135, 0.92], [0.039, 1.507, 2.976], [2.062, 2.91, 3.02], [2.04, 4.263, 0.927], [0.006, 0.109, 4.98], [0.027, 1.487, 7.212], [2.133, 3.027, 7.19], [2.075, 4.316, 5.054], [0.011, 5.784, 0.916], [0.038, 7.179, 2.976], [2.059, 8.631, 2.983], [2.043, 10.214, 1.09], [0.106, 5.779, 4.999], [0.04, 7.195, 7.206], [2.051, 8.835, 7.315], [2.075, 10.191, 5.089], [3.99, 0.131, 0.934], [4.078, 1.495, 3.016], [6.166, 2.802, 2.982], [6.184, 4.339, 1.074], [4.102, 0.197, 5.114], [4.076, 1.508, 7.228], [6.08, 2.93, 7.309], [6.155, 4.324, 5.095], [4.102, 5.703, 1.037], [4.067, 7.182, 3.013], [6.156, 8.513, 3.06], [6.175, 10.257, 1.101], [4.013, 5.807, 5.021], [4.077, 7.208, 7.227], [6.177, 8.724, 7.202], [6.146, 10.192, 5.073], [0.095, 0.004, 9.373], [0.027, 1.516, 11.31], [2.058, 2.924, 11.35], [2.065, 4.319, 9.312], [-0.013, 0.1, 13.301], [0.009, 1.469, 15.554], [2.137, 3.019, 15.558], [2.067, 4.307, 13.405], [0.007, 5.689, 9.349], [0.034, 7.197, 11.301], [2.071, 8.635, 11.255], [2.073, 10.196, 9.336], [0.093, 5.759, 13.297], [0.017, 7.26, 15.442], [2.029, 8.888, 15.628], [2.067, 10.203, 13.361], [4.015, 0.083, 9.276], [4.071, 1.509, 11.287], [6.152, 2.816, 11.248], [6.152, 4.329, 9.323], [4.109, 0.182, 13.36], [4.101, 1.526, 15.448], [6.082, 2.992, 15.678], [6.156, 4.301, 13.39], [4.1, 5.698, 9.362], [4.073, 7.19, 11.305], [6.151, 8.521, 11.359], [6.148, 10.186, 9.337], [4.018, 5.786, 13.306], [4.094, 7.313, 15.436], [6.193, 8.862, 15.627], [6.142, 10.188, 13.379], [0.039, -0.023, 17.76], [0.086, 1.392, 19.765], [2.019, 2.898, 19.818], [2.076, 4.155, 17.709], [8.217, 0.049, 21.827], [0.105, 1.387, 23.809], [2.028, 2.816, 23.739], [1.926, 4.248, 21.803], [0.002, 5.705, 17.787], [0.091, 7.279, 19.885], [2.025, 8.79, 19.729], [1.957, 10.13, 17.673], [0.036, 5.748, 21.825], [0.003, 7.157, 23.716], [1.99, 8.72, 23.764], [2.05, 10.296, 21.681], [4.068, 0.03, 17.703], [4.033, 1.515, 19.86], [6.21, 2.945, 19.705], [6.147, 4.308, 17.586], [4.121, 0.047, 21.82], [4.016, 1.488, 23.703], [6.2, 2.864, 23.769], [6.283, 4.435, 21.757], [4.108, 5.753, 17.765], [4.03, 7.403, 19.762], [6.206, 8.858, 19.78], [6.259, 10.257, 17.577], [4.061, 5.705, 21.759], [4.124, 7.27, 23.815], [6.248, 8.763, 23.726], [6.176, 10.43, 21.796], [0.049, 0.083, 25.823], [0.091, 1.373, 27.922], [2.017, 2.879, 27.991], [2.047, 4.123, 25.855], [8.223, 0.045, 29.999], [0.12, 1.416, 31.943], [2.036, 2.824, 31.865], [1.937, 4.254, 29.949], [0.015, 5.79, 25.864], [0.094, 7.252, 28.062], [2.018, 8.774, 27.956], [1.932, 10.164, 25.938], [0.044, 5.743, 30.023], [0.014, 7.089, 31.963], [2.011, 8.638, 31.923], [2.054, 10.28, 29.902], [4.053, 0.077, 25.847], [4.033, 1.491, 28.067], [6.216, 2.927, 27.944], [6.177, 4.323, 25.851], [4.113, 0.048, 30.053], [3.99, 1.451, 31.972], [6.182, 2.792, 31.887], [6.27, 4.452, 29.965], [4.099, 5.75, 25.907], [4.024, 7.379, 27.95], [6.208, 8.841, 27.974], [6.276, 10.317, 25.825], [4.05, 5.728, 29.981], [4.117, 7.168, 32.125], [6.229, 8.63, 31.813], [6.173, 10.414, 29.995]]}, "run_times": ["r²SCAN+rVV10 relaxation of a strained layer in VASP, 2 runs (32 atoms): 1,325 to 2,354 s each on 16 vCPUs (AMD EPYC, Intel Xeon).", "r²SCAN and HSE06 levels of a strained layer in VASP, 2 runs (32 atoms): 1,349 to 2,224 s each on 16 vCPUs (AMD EPYC).", "r²SCAN levels of a strained layer, without and with spin–orbit coupling, in VASP, 2 runs (32 atoms): 822 to 1,966 s each on 16 vCPUs (AMD EPYC).", "r²SCAN relaxation of the superlattice in VASP (128 atoms): 3,369 s on 60 vCPUs (AMD EPYC)."]}